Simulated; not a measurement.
{"formula": "Ge4Se3S", "space_group": "P-1", "property": "spin–orbit splittings at the band edges", "method": {"name": "r²SCAN with spin–orbit coupling", "program": "dft", "known_error": "In our tests on 11 semiconductors with no atom heavier than tellurium, r²SCAN's split-off energies were typically 5% under the measured ones (in Carrier and Wei, arXiv:cond-mat/0403409), while its gaps are usually too narrow, and its spin splittings have had only one test against measurement (Sakano et al., arXiv:1205.3005)."}, "notes": ["The bands, and so the gap, were made self-consistent with spin–orbit coupling, with no atom moved.", "The crystal has an inversion, which with time reversal keeps every level twofold, so no band's spins are split.", "The remaining notes are on the crystal's structure and ground state.", "The gap in r²SCAN+rVV10 is typically 20 to 30% too narrow, by our tests."], "structure": {"cell": {"a": 5.877, "b": 5.877, "c": 11.481, "alpha": 101.78, "beta": 102.24, "gamma": 100.62}, "sites": [["Ge", "2i", 0.1279, 0.2457, 0.1247], ["Ge", "2i", 0.2415, 0.6162, 0.6207], ["Ge", "2i", 0.244, 0.8698, 0.3799], ["Ge", "2i", 0.3624, 0.255, 0.8678], ["Se", "2i", 0.2074, 0.6968, 0.1511], ["Se", "2i", 0.2975, 0.8065, 0.8499], ["Se", "2i", 0.3034, 0.2988, 0.3547], ["S", "2i", 0.1889, 0.2113, 0.6501]], "relaxed_in": "r²SCAN+rVV10", "starting_structure": "an ordered model of a disordered alloy, made by putting other elements into a structure from the Materials Project or the Crystallography Open Database and relaxing it with the learned potential PET-OMat"}, "values": {"r²SCAN_gap_without_the_coupling_eV": 1.13, "r²SCAN_gap_with_the_coupling_eV": 1.12, "valence_top_at": "Γ", "conduction_bottom_at": "Γ", "valence_spin_splitting_meV": 0, "valence_spin_splitting_coefficient_α_eV_Å": 0, "conduction_spin_splitting_meV": 0, "conduction_spin_splitting_coefficient_α_eV_Å": 0}, "measured": ["Measured on GeS0.25Se0.75 (alloy, Pnma): band gap 1.27 eV (nanostructure, diffuse reflectance)."], "ground_state": {"method": "r²SCAN+rVV10", "program": "dft", "energy_above_hull_meV_per_atom": 31, "magnetic_order": "none"}, "notes_on_the_results": {"notes": ["Without the coupling, neither edge is a threefold level that lies clear of the other bands, so no split-off energy is given."]}, "run_times": {"this_property": ["r²SCAN single point (16 atoms, 32 k-points): 13 s on 4 vCPUs (AMD EPYC).", "r²SCAN single point (16 atoms, 140 k-points): 18 s on 16 vCPUs (AMD EPYC).", "r²SCAN single point with band energies, 2 runs (16 atoms, 32 k-points): 13 s (bands at 82 k-points) and 20 s (bands at 133 k-points) on 16 vCPUs (AMD EPYC).", "r²SCAN single point with band energies (16 atoms, 32 k-points, bands at 15 k-points): 17 s on 4 vCPUs (AMD EPYC).", "r²SCAN+SOC single point with band energies (16 atoms, 32 k-points, with a search for the band edges over many further k-points): 28 s on 16 vCPUs (AMD EPYC).", "Together these used 23 vCPU-minutes."]}}